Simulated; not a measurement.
{"material": "amorphous SiO₂/largely crystalline HfO₂ with an oxide layer of 50% In and 50% Sn", "family": "dipole layers between amorphous silica and largely crystalline hafnia", "design": {"dopant": "Sn", "codopant": "In", "share": 50}, "added_cations_1e14_per_cm2": {"In": 3.63, "Sn": 3.63}, "method": "Learned potentials made this structure. NEP89 quenched the two films, and PET-MAD relaxed them, and then, with every mass set to 25 u, melted the middle of the stack at 5000 K, held it at 3200 K for 4.5 ps, cooled it to 1400 K in 9 ps and then to 100 K, and relaxed it. r²SCAN at 500 eV (PAW, Γ point, dipole correction) then relaxed it for up to 12 steps, towards 0.12 eV/Å. Atoms tagged 0 stayed where the potentials put them, and those tagged 2 moved as one body. The undoped stacks' and crystalline oxides' values were calculated beforehand in the DFT code, with the same PAW files. A threshold shift is the vacuum step of a blank, which is the same stack with a layer of HfO₂, less this stack's.", "check_against_measurements": "This method missed its check: for six elements, differences between mean shifts were 0.32 V off, where 0.25 was allowed and predicting no change gives 0.44. That supports a large change's direction, and not its size. The other quantities are unchecked. No measured shift was compared for In. No measured shift was compared for Sn.", "limits": "There is no silicon channel, gate metal or fixed charge, and the layer was put at the interface by hand. The potentials have no explicit long-range electrostatics. PET-MAD's energies favour large dipoles more than r²SCAN's do, so it probably exaggerates differences between layers. The slab's free faces can set its gap. The melt's height is fixed by an assumed volume for each oxide, which the added thickness mostly repeats.", "note": "This is one small glass. Its step scatters from glass to glass by 0.6 to 1.2 V, depending on the layer, so only the mean of many is a prediction. A state's shares are as the DFT code divides it among the atoms, and another division would give other shares.", "zero_of_the_shifts": "The blank only adds HfO₂ to HfO₂, which should shift nothing, yet its vacuum step lies 0.26 ± 0.05 V from that of the stack with no layer, for an unknown cause. So the zero of these shifts is unsure by about that much, and those from the blank were mostly more negative than the measured ones. This layer's mean shift is negative from the blank and positive from the stack with no layer, so the calculation doesn't show which way it moves a threshold.", "threshold_shift_of_all_cells_V": {"mean": -0.106, "standard_error": 0.069, "cells": 125, "mean_from_the_stack_with_no_layer": 0.149}, "r2SCAN": {"vacuum_step_hafnia_less_silica_eV": -0.755, "slab_gap_eV": 2.549, "highest_filled_state_shares": {"Si": 0.0, "O": 0.95, "Hf": 0.05, "Sn": 0.0, "In": 0.0}, "lowest_empty_state_shares": {"Si": 0.04, "O": 0.56, "Hf": 0.03, "Sn": 0.15, "In": 0.23}, "threshold_shift_V": -0.872, "largest_force_left_eV_per_angstrom": 0.092, "dopants": {"In": {"effective_coordination_number": 4.18, "oxygen_bond_angstrom": 2.108, "share_of_its_oxygens_on_Si": 0.67, "share_of_its_oxygens_on_Hf": 0.13}, "Sn": {"effective_coordination_number": 4.96, "oxygen_bond_angstrom": 2.026, "share_of_its_oxygens_on_Si": 0.33, "share_of_its_oxygens_on_Hf": 0.67}}, "Si_O_Si_bridges": 40, "oxygens_on_one_Si": 16, "O_O_bonds": 0}, "structure_from_the_learned_potentials": {"cell_angstrom": [10.5, 10.5, 29.0], "elements": "Si Si O O Si O O Si O Si Si Si O O O O Si Si O O O O Si O O O O O Si O Si O O O O O Si O Si O Si O O O O O O O O O Si O Si Si Si Si O Si O O O O O Si Si O O O O O O Si O O O O O O Hf O O O O O Hf O O Hf O Hf O O Hf O O O Hf Hf O Hf Hf O O Hf O O O O Hf Hf O Hf Hf Hf O O O O Hf O O O O O O O Hf O Hf Hf O O Hf O O O O Hf Hf Hf O Hf O O O Sn Sn O O O O O In In O Sn O O In O O Sn O O O In", "tags": "1001111011100101110100101010010110101001110001111110100011100001001110101122122121122222211111211212222112122221212111122211111121222121212111221111111111111111111111", "positions_angstrom": [[9.223, 6.593, 14.02], [10.06, 7.42, 6.194], [2.42, 7.739, 7.332], [3.823, 7.882, 9.571], [8.296, 0.343, 12.966], [0.76, 3.468, 9.395], [5.848, 5.96, 9.586], [6.4, 3.985, 6.74], [5.822, 0.436, 10.649], [2.556, 9.903, 13.1], [8.2, 2.58, 11.086], [7.18, 6.887, 5.888], [9.618, 8.591, 7.246], [4.106, 9.735, 12.592], [2.889, 2.609, 8.257], [0.552, 9.694, 9.845], [0.518, 3.902, 10.937], [7.169, 4.977, 9.463], [6.654, 5.325, 5.798], [0.259, 5.496, 10.978], [2.307, 5.9, 5.537], [6.117, 7.909, 5.157], [2.168, 4.959, 17.16], [0.992, 3.598, 6.731], [4.3, 3.716, 9.86], [8.722, 7.001, 5.328], [8.637, 6.056, 12.575], [6.251, 1.048, 8.304], [8.091, 9.01, 7.611], [3.724, 4.724, 16.83], [3.432, 8.661, 8.183], [2.432, 0.914, 10.394], [2.098, 0.93, 13.29], [0.709, 1.144, 8.178], [8.428, 5.91, 9.887], [4.889, 4.062, 7.31], [9.375, 6.33, 11.135], [2.571, 5.163, 8.011], [4.986, 8.916, 5.782], [1.417, 9.118, 12.235], [1.608, 0.216, 9.196], [9.447, 10.256, 11.971], [0.806, 8.001, 5.29], [0.138, 6.085, 6.955], [6.625, 2.439, 6.159], [5.615, 8.018, 13.996], [8.244, 1.433, 9.934], [0.324, 6.762, 13.658], [9.668, 3.146, 11.404], [9.78, 7.875, 11.074], [4.83, 6.926, 10.49], [2.778, 10.134, 8.175], [0.054, 9.248, 11.324], [1.266, 2.675, 8.065], [3.678, 4.028, 8.377], [6.469, 0.862, 6.68], [3.978, 6.032, 11.506], [5.554, 8.941, 12.644], [4.8, 7.513, 19.476], [7.447, 4.266, 7.94], [7.717, 10.283, 6.623], [4.834, 8.659, 7.388], [3.55, 8.438, 5.096], [7.042, 0.41, 9.582], [1.484, 5.181, 6.785], [7.299, 7.582, 7.373], [1.652, 3.58, 12.068], [7.727, 9.507, 9.121], [7.764, 1.795, 12.442], [5.354, 0.035, 5.755], [5.744, 8.02, 11.331], [2.321, 7.546, 5.718], [8.814, 2.822, 17.51], [3.319, 6.325, 14.267], [3.622, 4.358, 23.853], [6.067, 7.852, 23.901], [6.956, 9.414, 18.425], [6.387, 6.1, 22.089], [7.504, 0.852, 22.369], [5.57, 2.428, 17.757], [3.666, 6.097, 21.893], [8.968, 0.46, 14.425], [6.102, 7.496, 16.492], [8.921, 9.6, 21.892], [7.504, 4.351, 22.375], [8.875, 7.852, 23.85], [3.621, 0.853, 23.844], [2.255, 7.849, 22.371], [6.062, 0.847, 23.894], [2.464, 10.106, 16.581], [7.755, 0.898, 20.211], [2.944, 3.344, 14.573], [8.682, 9.675, 19.562], [2.388, 7.831, 20.213], [8.868, 0.854, 23.845], [7.741, 5.941, 18.219], [4.343, 2.587, 19.717], [10.169, 6.1, 23.478], [1.133, 3.766, 17.568], [2.255, 4.351, 22.375], [4.92, 9.598, 23.472], [6.386, 2.602, 22.087], [1.141, 9.6, 22.091], [1.28, 2.732, 19.436], [8.963, 5.528, 15.22], [6.066, 4.347, 23.904], [1.24, 5.506, 15.933], [8.914, 2.605, 21.893], [4.918, 6.098, 23.48], [2.252, 0.852, 22.373], [3.665, 2.608, 21.894], [3.437, 9.734, 19.728], [7.507, 7.85, 22.374], [8.695, 2.672, 19.69], [1.136, 6.099, 22.084], [3.005, 2.415, 18.33], [7.671, 7.758, 20.209], [9.376, 10.234, 17.742], [9.214, 1.099, 16.341], [8.873, 4.358, 23.85], [3.668, 9.598, 21.888], [1.135, 2.6, 22.083], [1.783, 9.736, 18.491], [5.014, 0.611, 19.604], [2.45, 4.237, 20.303], [10.306, 1.456, 19.604], [1.069, 7.757, 18.575], [2.51, 0.992, 20.325], [10.168, 9.599, 23.48], [6.489, 7.461, 18.497], [0.817, 7.848, 23.9], [0.811, 0.852, 23.902], [4.917, 2.6, 23.479], [2.387, 6.132, 18.299], [0.816, 4.348, 23.901], [7.749, 4.364, 20.314], [3.624, 7.851, 23.843], [5.643, 0.413, 17.612], [10.166, 2.601, 23.477], [9.03, 5.964, 19.727], [7.126, 0.323, 16.199], [9.787, 4.573, 16.714], [6.391, 9.599, 22.081], [8.914, 6.102, 21.892], [0.963, 0.866, 16.07], [1.321, 2.215, 14.539], [3.704, 5.907, 19.859], [10.279, 6.148, 18.027], [4.072, 0.995, 16.066], [1.433, 8.244, 16.587], [10.037, 8.068, 19.73], [4.14, 9.546, 17.711], [5.234, 6.185, 15.159], [3.082, 4.811, 12.841], [5.599, 4.194, 14.919], [1.698, 7.25, 14.909], [10.158, 2.957, 15.271], [5.009, 4.458, 19.661], [7.105, 8.951, 15.242], [10.189, 4.113, 19.739], [7.177, 3.744, 10.571], [4.468, 3.017, 16.078], [8.703, 8.035, 14.469], [2.517, 9.176, 14.6], [6.908, 9.89, 13.026], [4.279, 1.665, 10.056]]}, "structure_after_r2SCAN": {"cell_angstrom": [10.5, 10.5, 29.0], "elements": "Si Si O O Si O O Si O Si Si Si O O O O Si Si O O O O Si O O O O O Si O Si O O O O O Si O Si O Si O O O O O O O O O Si O Si Si Si Si O Si O O O O O Si Si O O O O O O Si O O O O O O Hf O O O O O Hf O O Hf O Hf O O Hf O O O Hf Hf O Hf Hf O O Hf O O O O Hf Hf O Hf Hf Hf O O O O Hf O O O O O O O Hf O Hf Hf O O Hf O O O O Hf Hf Hf O Hf O O O Sn Sn O O O O O In In O Sn O O In O O Sn O O O In", "tags": "1001111011100101110100101010010110101001110001111110100011100001001110101122122121122222211111211212222112122221212111122211111121222121212111221111111111111111111111", "positions_angstrom": [[8.997, 6.756, 13.821], [10.06, 7.42, 6.194], [2.42, 7.739, 7.332], [3.788, 7.868, 9.558], [8.238, 0.384, 12.82], [0.802, 3.464, 9.422], [5.84, 5.986, 9.513], [6.4, 3.985, 6.74], [5.843, 0.434, 10.624], [2.52, 10.049, 12.885], [8.18, 2.641, 11.037], [7.18, 6.887, 5.888], [9.618, 8.591, 7.246], [4.042, 9.886, 12.306], [2.889, 2.609, 8.257], [0.543, 9.694, 9.753], [0.501, 3.93, 10.949], [7.164, 5.021, 9.418], [6.654, 5.325, 5.798], [0.198, 5.509, 10.94], [2.307, 5.9, 5.537], [6.117, 7.909, 5.157], [2.017, 5.229, 16.808], [0.992, 3.598, 6.731], [4.299, 3.708, 9.858], [8.722, 7.001, 5.328], [8.458, 6.166, 12.379], [6.251, 1.048, 8.304], [8.091, 9.01, 7.611], [3.606, 5.042, 16.534], [3.432, 8.661, 8.183], [2.424, 0.925, 10.372], [2.08, 1.073, 13.079], [0.709, 1.144, 8.178], [8.444, 5.952, 9.729], [4.889, 4.062, 7.31], [9.33, 6.375, 11.015], [2.571, 5.163, 8.011], [4.986, 8.916, 5.782], [1.332, 9.197, 12.147], [1.614, 0.221, 9.173], [9.35, 10.292, 11.782], [0.806, 8.001, 5.29], [0.138, 6.085, 6.955], [6.625, 2.439, 6.159], [5.426, 8.227, 13.841], [8.233, 1.508, 9.869], [0.066, 7.013, 13.428], [9.664, 3.138, 11.393], [9.752, 7.906, 10.907], [4.827, 6.924, 10.452], [2.778, 10.134, 8.175], [-0.013, 9.278, 11.209], [1.266, 2.675, 8.065], [3.678, 4.028, 8.377], [6.469, 0.862, 6.68], [4.027, 5.991, 11.465], [5.485, 9.08, 12.456], [4.584, 7.795, 19.241], [7.447, 4.266, 7.94], [7.717, 10.283, 6.623], [4.834, 8.659, 7.388], [3.55, 8.438, 5.096], [7.067, 0.431, 9.565], [1.484, 5.181, 6.785], [7.299, 7.582, 7.373], [1.566, 3.652, 12.172], [7.754, 9.529, 9.114], [7.697, 1.856, 12.363], [5.354, 0.035, 5.755], [5.737, 8.066, 11.223], [2.321, 7.546, 5.718], [8.668, 3.009, 17.205], [3.122, 6.542, 14.01], [3.435, 4.59, 23.506], [5.88, 8.084, 23.554], [6.795, 9.576, 18.059], [6.2, 6.332, 21.742], [7.317, 1.084, 22.022], [5.476, 2.688, 17.459], [3.479, 6.329, 21.546], [8.998, 0.512, 14.22], [5.877, 7.634, 16.278], [8.734, 9.832, 21.545], [7.318, 4.583, 22.028], [8.688, 8.084, 23.503], [3.434, 1.085, 23.497], [2.068, 8.081, 22.024], [5.875, 1.08, 23.547], [2.346, 10.331, 16.262], [7.574, 1.116, 19.84], [2.645, 3.454, 14.577], [8.496, 9.864, 19.242], [2.169, 8.051, 19.873], [8.682, 1.086, 23.498], [7.569, 6.169, 17.929], [4.176, 2.836, 19.406], [9.982, 6.332, 23.131], [1.019, 4.009, 17.237], [2.069, 4.583, 22.028], [4.733, 9.83, 23.126], [6.199, 2.834, 21.74], [0.954, 9.833, 21.744], [1.131, 2.942, 19.056], [8.731, 5.669, 14.987], [5.879, 4.579, 23.558], [1.063, 5.743, 15.601], [8.727, 2.837, 21.546], [4.731, 6.331, 23.134], [2.065, 1.084, 22.026], [3.478, 2.84, 21.547], [3.295, 9.946, 19.384], [7.32, 8.082, 22.028], [8.529, 2.889, 19.358], [0.95, 6.332, 21.737], [2.921, 2.654, 17.901], [7.482, 7.99, 19.899], [9.265, 10.362, 17.454], [9.133, 1.267, 16.089], [8.686, 4.59, 23.504], [3.482, 9.83, 21.541], [0.948, 2.833, 21.736], [1.659, 9.97, 18.162], [4.851, 0.859, 19.285], [2.286, 4.439, 19.938], [10.152, 1.683, 19.236], [0.849, 8.019, 18.219], [2.365, 1.286, 19.95], [9.981, 9.831, 23.133], [6.28, 7.641, 18.26], [0.63, 8.08, 23.554], [0.624, 1.084, 23.555], [4.73, 2.832, 23.133], [2.2, 6.413, 17.943], [0.629, 4.58, 23.554], [7.573, 4.572, 19.97], [3.438, 8.083, 23.496], [5.515, 0.652, 17.319], [9.98, 2.833, 23.131], [8.875, 6.174, 19.395], [7.033, 0.569, 15.924], [9.643, 4.743, 16.436], [6.204, 9.831, 21.734], [8.728, 6.334, 21.545], [0.845, 1.079, 15.745], [1.071, 2.4, 14.112], [3.477, 6.168, 19.52], [10.114, 6.37, 17.7], [4.018, 1.16, 15.791], [1.21, 8.508, 16.241], [9.849, 8.273, 19.426], [4.024, 9.754, 17.41], [5.0, 6.397, 14.927], [3.3, 4.737, 12.911], [5.046, 4.385, 14.36], [1.514, 7.478, 14.587], [9.964, 3.141, 14.956], [4.801, 4.74, 19.291], [6.916, 9.123, 15.133], [10.024, 4.331, 19.365], [7.183, 3.825, 10.552], [4.178, 3.196, 15.928], [8.441, 8.17, 14.29], [2.536, 9.336, 14.378], [6.839, 9.989, 12.882], [4.284, 1.656, 10.068]]}, "run_times": ["melt and quench of 2 cells with the learned potential PET-MAD, 64 runs (166 atoms): 2,500 to 6,075 s each on 4 vCPUs (AMD EPYC, Intel Xeon).", "r²SCAN relaxation, 127 runs (166 atoms): 131 to 1,155 s each on 16 vCPUs (AMD EPYC, Intel Xeon).", "HSE06 single point, 4 runs (166 atoms): 437 to 1,219 s each on 16 vCPUs (AMD EPYC, Intel Xeon)."]}